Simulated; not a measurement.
{"title": "Dissociative adsorption, on bare Pd(111): WCl₅ dissociates at its bond to Cl", "sort": "dissociative adsorption", "process": "Steps of this sort occur in chemical vapour and atomic layer deposition. These molecules and this surface are one of many combinations that were calculated for comparison, and need not be a working process.", "equation": "WCl₅ → WCl₄* + Cl*", "notation": "A star marks what is bound to the surface.", "surface": "bare Pd(111)", "molecules": ["WCl₅, tungsten pentachloride"], "series": [{"series": "on several surfaces: WCl₅ dissociates at its bond to Cl", "what_changes": "the surface", "here": "bare Pd(111)"}, {"series": "on bare Pd(111): MCl₅ dissociates at its bond to Cl", "what_changes": "the central atom M", "here": "W"}], "method": {"slab": "The slab was cut from the bulk crystal, with 4 atomic layers. The lowest 2 are held at the bulk's places. The cell has r²SCAN+rVV10's own lattice constants. For this record DFT relaxed all but the 32 held atoms of the slab's 64 (Pd₆₄), in a periodic cell of 11.00 by 11.00 Å at 120° (1.05 nm²) that is 25 Å high.", "dft": "Plane-wave PAW DFT in our DFT code, with a cutoff of 510 eV (around which the plane waves fade out), a 3×3 mesh of k-points shifted from Γ by 0.5 and 0.5 of a step, Gaussian smearing of 0.2 eV and a dipole correction. Each gas is one molecule in a box, at the same cutoff. Structures were converged on r²SCAN+rVV10's own forces, to 0.03 eV/Å unless a doubt says otherwise, by our optimiser, in which a learned potential only chooses the next point. Each energy is then a single point with a search for lower electronic states, magnetic ones included. That search keeps the metal's magnetic order.", "search": "Paths were searched with the potential PET-MAD (PET-MAD-S 1.6, learned from r²SCAN without spin), with D3(BJ) added. From 6 choices of reacting atoms it relaxed 209 poses with the bonds half made, tried to climb from 32 of them to saddles, and drove the bonds from 20 other starts, and found 48 paths, repeats included. The choices were of these sorts: over one Pd atom; with the molecule's W brought to a Pd atom bonded to nine Pd, and its Cl to a Pd atom bonded to nine Pd; with only the ligand brought to a Pd atom bonded to nine Pd. A second learned potential made 185 further searches for saddles and relaxed 200 poses of the adsorbed gas. 8 of the lowest paths were then tried in DFT. The record gives one that runs downhill from the gas if there is one, and otherwise the lowest, preferring those without side reactions. Each saddle has a negative curvature in DFT, and was followed down on both sides. A lower path, or another reaction altogether, may exist. Any barrier between the gas and the path's start wasn't searched for in DFT.", "zero_point_terms": "They are harmonic, from the vibrations of 7 atoms at and around the reacting bonds, with all the others held. Each is for r²SCAN+rVV10's own states, and needn't suit a method whose value is between others.", "warnings": "The optimiser's points go through the program's interface for dynamics, which can warn of a trajectory's energy whenever the search jumps to an unrelated structure. A real change of electronic state at a given structure shows against its single point, and is then listed as a doubt."}, "known_errors": ["This sort of step missed our check against measurements. Against 10 barriers from the gas to the dissociation of H₂, CH₄ and NH₃ on elemental metals, derived from experiments, r²SCAN+rVV10 was off by 0.34 eV on average (55% of their mean size), and too low in 9. Of 24 differences over 0.3 eV between those cases, r²SCAN+rVV10 had the right sign in 24, and was off by 0.26 eV (35%) on average. Most of the references are for a rigid face, where ours relaxes. That of H₂ on Ru is on the way in from the gas, where ours is a later saddle. No precursor was checked.", "In 97 random steps of this kind, searched with one potential, a second search with twice the tries found a path more than 0.1 eV lower, or one with no barrier, in 16, where barriers averaged 0.9 eV. Three slower ones hadn't ended, and neither search can find a mechanism that wasn't among its routes.", "On our structures, mostly of non-metals, VASP's single points repeated 133 of r²SCAN+rVV10's barriers to 0.008 eV on average (1% of their mean size), and 159 reaction energies to 0.012 eV (1%). A finer k-mesh moved such values by under 0.01 eV on average (under 1%), and by 0.17 eV at most.", "Energies are electronic ones, extrapolated to no smearing, with no zero-point, thermal or entropy terms and no spin–orbit coupling. They hold for this slab and coverage, and the slab's size wasn't varied for this case."], "doubts": ["Some of these results are doubtful; see the notes after them."], "reacting_bonds": {"site_and_mechanism": "over one Pd atom", "bonds_to_break": ["W65–Cl67"], "pairs_that_the_search_drew_together": ["W65–Pd53", "Cl67–Pd53"]}, "outcome": "One saddle was found on the path.", "values": [{"quantity": "barrier", "definition": "The energy of the saddle less that of the adsorbed complex. The path itself starts 0.06 eV above the latter, and no barrier between those two was calculated.", "eV": {"r²SCAN+rVV10": 0.18, "rev-vdW-DF2": 0.12, "RPBE": 0.16}, "agreement": "The slab's 2 methods with dispersion span 0.06 eV, or 33% of r²SCAN+rVV10's value.", "zero_point_term_to_add_eV": {"r²SCAN+rVV10": -0.01}}, {"quantity": "saddle's energy from the gas", "definition": "The energy of the saddle less that of the reactants apart. It's negative where the saddle lies below the gas's level.", "eV": {"r²SCAN+rVV10": -3.44, "rev-vdW-DF2": -2.91, "RPBE": -0.53}, "agreement": "The slab's 2 methods with dispersion agree on the sign, and span 0.53 eV, or 15% of r²SCAN+rVV10's value. RPBE, without dispersion, has the same sign as r²SCAN+rVV10.", "zero_point_term_to_add_eV": {"r²SCAN+rVV10": 0.0}}, {"quantity": "reverse barrier", "definition": "The energy of the saddle less that of the path's end.", "eV": {"r²SCAN+rVV10": 0.02, "rev-vdW-DF2": 0.04, "RPBE": 0.05}, "agreement": "The slab's 2 methods with dispersion span 0.02 eV.", "zero_point_term_to_add_eV": {"r²SCAN+rVV10": 0.0}}, {"quantity": "adsorption energy", "definition": "The energy of the adsorbed complex less that of the reactants apart. It's negative where the gas binds, before it reacts. Only places near the reacting sites were searched.", "eV": {"r²SCAN+rVV10": -3.61, "rev-vdW-DF2": -3.03, "RPBE": -0.7}, "agreement": "The slab's 2 methods with dispersion agree on the sign, and span 0.58 eV, or 16% of r²SCAN+rVV10's value. RPBE, without dispersion, has the same sign as r²SCAN+rVV10.", "zero_point_term_to_add_eV": {"r²SCAN+rVV10": 0.01}}, {"quantity": "reaction energy", "definition": "The energy of the path's end less that of the reactants apart. It's negative where the step releases energy. The product is the minimum in which this path ends, and may not be the lowest.", "eV": {"r²SCAN+rVV10": -3.46, "rev-vdW-DF2": -2.95, "RPBE": -0.58}, "agreement": "The slab's 2 methods with dispersion agree on the sign, and span 0.51 eV, or 15% of r²SCAN+rVV10's value. RPBE, without dispersion, has the same sign as r²SCAN+rVV10.", "zero_point_term_to_add_eV": {"r²SCAN+rVV10": 0.0}}, {"quantity": "reaction energy to the lowest product found", "definition": "The same equation's energy, to the lowest product of a separate search over sites and conformers, which a learned potential proposed and DFT relaxed. No path to that product was calculated. This case's series take this value. Its route or site, before it relaxed: with only the ligand brought to a Pd atom bonded to nine Pd. In it W65 is bonded to Cl70, Cl68, Cl67, Cl69, Pd52, Pd49, Pd64 and Pd53; Cl66 is bonded to Pd57, Pd58 and Pd62.", "eV": {"r²SCAN+rVV10": -3.9, "rev-vdW-DF2": -3.44, "RPBE": -1.02}, "agreement": "The slab's 2 methods with dispersion agree on the sign, and span 0.46 eV, or 12% of r²SCAN+rVV10's value. RPBE, without dispersion, has the same sign as r²SCAN+rVV10."}], "rate_constants": {"about": "log₁₀ of rates in s⁻¹ over one saddle at one site, by harmonic transition-state theory. Each takes its method's energies, and r²SCAN+rVV10's quantum vibrations of the atoms that the zero-point terms cover, with those under 50 cm⁻¹ raised to that. The spread is that of the methods with dispersion. It isn't the whole error, since tunnelling, other paths, anharmonic motion and the other atoms' entropy are left out. None is given where a barrier is too low for the theory, or from a molecule that the method binds by under 3kT. They haven't been checked against measurements, and aren't rates of growth or etching.", "tables": [{"of": "From the adsorbed complex over the saddle. The molecule can desorb instead, so this doesn't rank gases by how readily they react.", "rates": [{"celsius": 100, "log10_per_second": {"r²SCAN+rVV10": 10.5, "rev-vdW-DF2": 11.3, "RPBE": 10.7}, "spread_in_decades": 0.8}, {"celsius": 200, "log10_per_second": {"r²SCAN+rVV10": 11.0, "rev-vdW-DF2": 11.6, "RPBE": 11.2}, "spread_in_decades": 0.6}, {"celsius": 300, "log10_per_second": {"r²SCAN+rVV10": 11.4, "rev-vdW-DF2": 11.8, "RPBE": 11.5}, "spread_in_decades": 0.4}, {"celsius": 400, "log10_per_second": {"r²SCAN+rVV10": 11.6, "rev-vdW-DF2": 12.0, "RPBE": 11.7}, "spread_in_decades": 0.4}]}, {"of": "Backwards from the path's end over the saddle.", "rates": [{"celsius": 100, "log10_per_second": {"r²SCAN+rVV10": null, "rev-vdW-DF2": 11.5, "RPBE": 11.5}}, {"celsius": 200, "log10_per_second": {"r²SCAN+rVV10": null, "rev-vdW-DF2": 11.6, "RPBE": 11.6}}, {"celsius": 300, "log10_per_second": {"r²SCAN+rVV10": null, "rev-vdW-DF2": 11.7, "RPBE": 11.7}}, {"celsius": 400, "log10_per_second": {"r²SCAN+rVV10": null, "rev-vdW-DF2": 11.8, "RPBE": 11.8}}]}]}, "notes": ["In the potential, 1 of the 48 paths that were found reached the product with no saddle.", "In rev-vdW-DF2 the atoms' moments differ much from r²SCAN+rVV10's in the surface before the step, the saddle, the path's end and the adsorbed complex.", "In RPBE the atoms' moments differ much from r²SCAN+rVV10's in the surface before the step, the saddle, the path's end and the adsorbed complex."], "states": {"about": "All of these are r²SCAN+rVV10's, unless a key names another method. An atom's number is its place in the cell, and a bonded neighbour is any atom within about 1.3 times the sum of the covalent radii, which at a saddle can be a mere contact. Energies count from the surface before the step, with any arriving gas far away. An imaginary wavenumber is from DFT's curvature along a direction that the optimiser's model gave, so its size is a lower limit. Atoms' moments are Hirshfeld's. Where a molecule has no bound empty level, its LUMO is a state of its box. A d band's centre is taken from 10 eV below the Fermi level to 5 eV above. The dipole is the whole cell's, and is positive where its positive end is on top.", "in_order": [{"state": "the surface before the step", "is": "a minimum", "bonded_neighbours_Å": {"Pd53": "9 Pd at 2.75 to 2.76"}, "bader_charges_e": {"Pd53": -0.04}, "moments_muB": {"cell": 25.02, "Pd53": 0.33}, "work_function_eV": 5.27, "d_band_centres_from_the_fermi_level_eV": {"Pd53": -1.94}, "cell's_moment_by_method_muB": {"r²SCAN+rVV10": 25.0, "rev-vdW-DF2": 0.0, "RPBE": 0.0}, "dipole_e_Å": 0.0}, {"state": "the arriving gas", "is": "a molecule of WCl₅", "lengths_Å": {"W65–Cl67": 2.24}, "bonded_neighbours_Å": {"W65": "Cl70 2.23, Cl69 2.23, Cl67 2.24, Cl68 2.31, Cl66 2.31", "Cl67": "W65 2.24"}, "bader_charges_e": {"W65": 2.25, "Cl67": -0.43}, "moments_muB": {"molecule": 1.0, "W65": 0.74}, "homo_lumo_gap_eV": {"r²SCAN+rVV10": 0.53}}, {"state": "the adsorbed complex", "is": "a minimum off the path, the lowest that was found with the gas whole, which may lie at another site", "energy_eV": -3.61, "lengths_Å": {"W65–Cl67": 2.44, "W65–Pd56": 2.63, "W65–Pd57": 2.63}, "bonded_neighbours_Å": {"Pd56": "Cl70 2.63, W65 2.63, 9 Pd at 2.70 to 2.82", "Pd57": "Cl67 2.62, W65 2.63, 9 Pd at 2.70 to 2.82", "W65": "Cl69 2.31, Cl66 2.43, Cl67 2.44, Cl70 2.44, Cl68 2.44, Pd56 2.63, Pd57 2.63, Pd53 2.65", "Cl67": "W65 2.44, Pd57 2.62, Pd58 2.65"}, "bader_charges_e": {"Pd56": -0.01, "Pd57": -0.01, "W65": 1.89, "Cl67": -0.47, "sum over the atoms from the gas": -0.48}, "moments_muB": {"cell": 23.42, "Pd56": 0.15, "Pd57": 0.15, "W65": -0.9, "Cl67": -0.01}, "work_function_eV": 5.75, "dipole_e_Å": -0.27, "other_bonds_since_the_reactants": "Pd52–Cl70, Pd53–Cl66, Pd56–W65, Pd56–Cl70, Pd57–W65, Pd57–Cl67, Pd58–Cl67 and Pd60–Cl68 formed"}, {"state": "the path's start", "is": "a minimum", "energy_eV": -3.55, "lengths_Å": {"W65–Cl67": 2.46, "W65–Pd53": 2.61, "Cl67–Pd53": 2.46}, "other_bonds_since_the_reactants": "Pd49–W65, Pd49–Cl68, Pd50–Cl70, Pd52–Cl68, Pd54–W65, Pd54–Cl66 and Pd58–Cl66 formed"}, {"state": "the saddle", "is": "a saddle", "energy_eV": -3.44, "lengths_Å": {"W65–Cl67": 3.1, "W65–Pd53": 2.52, "Cl67–Pd53": 2.56}, "imaginary_wavenumber_per_cm": 54, "bonded_neighbours_Å": {"Pd53": "W65 2.52, Cl67 2.56, 9 Pd at 2.73 to 2.83", "W65": "Cl69 2.30, Cl70 2.35, Cl66 2.42, Cl68 2.42, Pd53 2.52, Pd49 2.65, Pd54 2.66", "Cl67": "Pd57 2.51, Pd56 2.51, Pd53 2.56"}, "bader_charges_e": {"Pd53": -0.04, "W65": 1.85, "Cl67": -0.45, "sum over the atoms from the gas": -0.48}, "moments_muB": {"cell": 23.06, "Pd53": 0.09, "W65": -0.86, "Cl67": 0.06}, "work_function_eV": 5.62, "dipole_e_Å": -0.2, "other_bonds_since_the_reactants": "Pd49–W65, Pd50–Cl70, Pd52–Cl68, Pd54–W65, Pd56–Cl67, Pd57–Cl67 and Pd58–Cl66 formed"}, {"state": "the path's end", "is": "a minimum", "energy_eV": -3.46, "lengths_Å": {"W65–Cl67": 3.63, "W65–Pd53": 2.51, "Cl67–Pd53": 2.6}, "bonded_neighbours_Å": {"Pd53": "W65 2.51, Cl67 2.60, 9 Pd at 2.75 to 2.89", "W65": "Cl69 2.28, Cl70 2.33, Cl68 2.43, Cl66 2.43, Pd53 2.51, Pd54 2.61, Pd49 2.62", "Cl67": "Pd57 2.41, Pd56 2.41, Pd53 2.60"}, "bader_charges_e": {"Pd53": -0.04, "W65": 1.84, "Cl67": -0.41, "sum over the atoms from the gas": -0.48}, "moments_muB": {"cell": 22.94, "Pd53": 0.05, "W65": -0.8, "Cl67": 0.06}, "work_function_eV": 5.48, "dipole_e_Å": -0.12, "other_bonds_since_the_reactants": "Pd49–W65, Pd49–Cl68, Pd50–Cl70, Pd52–Cl68, Pd54–W65, Pd54–Cl66, Pd56–Cl67, Pd57–Cl67 and 1 more formed"}]}, "structures": {"about": "Positions in Å of the reacting groups and the atoms that hold them, with the vacuum along +z. The slab is periodic in its plane, so two bonded atoms may be printed a cell apart. The minima and saddles are r²SCAN+rVV10's.", "the path's start": "Pd49 0.00 6.37 12.75; Pd50 -1.39 8.74 12.82; Pd52 1.34 3.93 12.76; Pd53 2.76 6.35 12.73; Pd54 1.36 8.73 12.75; Pd56 4.13 3.94 12.73; Pd57 5.53 6.37 12.73; Pd58 4.14 8.78 12.76; W65 1.45 7.11 14.85; Cl66 2.81 9.11 14.97; Cl67 3.57 5.88 15.00; Cl68 0.39 4.92 14.97; Cl69 1.45 7.10 17.16; Cl70 -0.65 8.32 15.08", "the saddle": "Pd49 0.00 6.37 12.73; Pd50 -1.37 8.73 12.84; Pd52 1.34 3.93 12.76; Pd53 2.73 6.37 12.73; Pd54 1.36 8.73 12.74; Pd56 4.13 3.91 12.76; Pd57 5.56 6.38 12.76; Pd58 4.14 8.78 12.76; W65 1.49 7.08 14.81; Cl66 2.99 8.96 14.99; Cl67 4.18 5.53 14.67; Cl68 0.62 4.83 14.99; Cl69 1.92 6.83 17.06; Cl70 -0.52 8.24 15.16", "the path's end": "Pd49 -0.01 6.37 12.71; Pd50 -1.39 8.75 12.81; Pd52 1.35 3.94 12.77; Pd53 2.73 6.36 12.92; Pd54 1.36 8.74 12.71; Pd56 4.14 3.89 12.73; Pd57 5.58 6.38 12.73; Pd58 4.14 8.77 12.77; W65 1.31 7.19 14.82; Cl66 2.76 9.13 14.98; Cl67 4.45 5.37 14.61; Cl68 0.35 4.97 14.98; Cl69 2.16 6.69 16.88; Cl70 -0.68 8.34 15.19"}, "notes_on_the_results": {"doubts": ["r²SCAN+rVV10 makes this slab magnetic, which is probably an artefact of the functional, and an adsorbate that quenches its moments pays for that.", "The program warned of the electronic state or energy of the path's start (changed order).", "The program warned of the electronic state or energy of the saddle (changed order).", "The program warned of the electronic state or energy of the path's end (changed order).", "The program warned of the electronic state or energy of the adsorbed complex (changed order)."]}, "run_times": ["search for the step's paths with the learned potential PET-MAD and D3(BJ) (70 atoms): 2,307 s on 16 vCPUs (AMD EPYC).", "first guesses at the step's saddles with the learned potential PET-MAD and D3(BJ) (70 atoms): 299 s on 16 vCPUs (AMD EPYC).", "searches for saddles and their ends with a learned potential, and not DFT, 3 runs (70 atoms): 28 to 99 s each on one shared H100.", "turning groups about their bonds, with no energies: 2 s on 4 vCPUs (AMD EPYC).", "relaxations with a learned potential, and not DFT, 2 runs (70 atoms): 20 to 34 s each on one shared H100.", "checks of the proposed structures with the learned potential PET-MAD and D3(BJ), 2 runs (70 atoms): 15 to 143 s each on 8 vCPUs (AMD EPYC, Intel Xeon).", "r²SCAN+rVV10 relaxation in our DFT code, with the learned potential PET-MAD choosing the steps (64 atoms): 382 s on 16 vCPUs (AMD EPYC).", "r²SCAN+rVV10 single point in our DFT code, with a search for lower electronic states (64 atoms): 393 s on 16 vCPUs (AMD EPYC).", "r²SCAN+rVV10 relaxation of a molecule in our DFT code, with the learned potential PET-MAD choosing the steps (6 atoms): 114 s on 8 vCPUs (AMD EPYC).", "r²SCAN+rVV10 single point of a molecule in our DFT code, with a search for lower electronic states (6 atoms): 55 s on 8 vCPUs (AMD EPYC).", "r²SCAN+rVV10 search for saddles and their ends in our DFT code, with the learned potential PET-MAD choosing the steps (70 atoms): 6,422 s on 32 vCPUs (AMD EPYC).", "r²SCAN+rVV10 single point in our DFT code, with a search for lower electronic states, 11 runs (70 atoms): 279 to 679 s each on 32 vCPUs (AMD EPYC, Intel Xeon).", "r²SCAN+rVV10 relaxation in our DFT code, with the learned potential PET-MAD choosing the steps, 8 runs (70 atoms): 373 to 2,556 s each on 32 vCPUs (AMD EPYC, Intel Xeon).", "search for the lowest product with the learned potential PET-MAD and D3(BJ) (70 atoms): 382 s on 16 vCPUs (AMD EPYC).", "rev-vdW-DF2 single point in our DFT code, with a search for lower electronic states (70 atoms): 250 s on 32 vCPUs (Intel Xeon).", "RPBE single point in our DFT code, with a search for lower electronic states (70 atoms): 496 s on 32 vCPUs (Intel Xeon).", "rev-vdW-DF2 single point of a molecule in our DFT code, with a search for lower electronic states (6 atoms): 60 s on 8 vCPUs (AMD EPYC).", "RPBE single point of a molecule in our DFT code, with a search for lower electronic states (6 atoms): 35 s on 8 vCPUs (AMD EPYC).", "rev-vdW-DF2 single point in our DFT code, with a search for lower electronic states (64 atoms): 438 s on 16 vCPUs (Intel Xeon).", "RPBE single point in our DFT code, with a search for lower electronic states (64 atoms): 645 s on 16 vCPUs (Intel Xeon).", "rev-vdW-DF2 single points on 3 structures in our DFT code, with a search for lower electronic states (70 atoms): 538 s on 32 vCPUs (AMD EPYC).", "RPBE single points on 3 structures in our DFT code, with a search for lower electronic states (70 atoms): 1,888 s on 32 vCPUs (Intel Xeon).", "r²SCAN+rVV10 force constants by finite differences in our DFT code, 3 runs (70 atoms): 1,604 to 3,908 s each on 32 vCPUs (AMD EPYC, Intel Xeon).", "r²SCAN+rVV10 force constants by finite differences in our DFT code (6 atoms): 316 s on 8 vCPUs (AMD EPYC).", "r²SCAN+rVV10 force constants by finite differences in our DFT code (64 atoms): 936 s on 16 vCPUs (AMD EPYC 9755)."]}